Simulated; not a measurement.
{"material": "amorphous SiO₂/largely crystalline HfO₂ with an oxide layer of 75% Mo and 25% Pb", "family": "dipole layers between amorphous silica and largely crystalline hafnia", "design": {"dopant": "Mo", "codopant": "Pb", "share": 25}, "added_cations_1e14_per_cm2": {"Mo": 5.44, "Pb": 1.81}, "method": "Learned potentials made this structure. NEP89 quenched the two films, and PET-MAD relaxed them, and then, with every mass set to 25 u, melted the middle of the stack at 5000 K, held it at 3200 K for 4.5 ps, cooled it to 1400 K in 9 ps and then to 100 K, and relaxed it. r²SCAN at 500 eV (PAW, Γ point, dipole correction) then relaxed it for up to 12 steps, towards 0.12 eV/Å. Atoms tagged 0 stayed where the potentials put them, and those tagged 2 moved as one body. The undoped stacks' and crystalline oxides' values were calculated beforehand in the DFT code, with the same PAW files. A threshold shift is the vacuum step of a blank, which is the same stack with a layer of HfO₂, less this stack's.", "check_against_measurements": "This method missed its check: for six elements, differences between mean shifts were 0.32 V off, where 0.25 was allowed and predicting no change gives 0.44. That supports a large change's direction, and not its size. The other quantities are unchecked. No measured shift was compared for Mo. No measured shift was compared for Pb.", "limits": "There is no silicon channel, gate metal or fixed charge, and the layer was put at the interface by hand. The potentials have no explicit long-range electrostatics. PET-MAD's energies favour large dipoles more than r²SCAN's do, so it probably exaggerates differences between layers. The slab's free faces can set its gap. The melt's height is fixed by an assumed volume for each oxide, which the added thickness mostly repeats.", "note": "This is one small glass. Its step scatters from glass to glass by 0.6 to 1.2 V, depending on the layer, so only the mean of many is a prediction. A state's shares are as the DFT code divides it among the atoms, and another division would give other shares.", "zero_of_the_shifts": "The blank only adds HfO₂ to HfO₂, which should shift nothing, yet its vacuum step lies 0.26 ± 0.05 V from that of the stack with no layer, for an unknown cause. So the zero of these shifts is unsure by about that much, and those from the blank were mostly more negative than the measured ones.", "threshold_shift_of_all_cells_V": {"mean": -0.467, "standard_error": 0.072, "cells": 124, "mean_from_the_stack_with_no_layer": -0.209}, "r2SCAN": {"vacuum_step_hafnia_less_silica_eV": -0.214, "slab_gap_eV": 2.073, "highest_filled_state_shares": {"O": 0.95, "Si": 0.0, "Hf": 0.05, "Mo": 0.0, "Pb": 0.0}, "lowest_empty_state_shares": {"O": 0.39, "Si": 0.01, "Hf": 0.02, "Mo": 0.58, "Pb": 0.0}, "threshold_shift_V": -0.752, "largest_force_left_eV_per_angstrom": 0.107, "dopants": {"Mo": {"effective_coordination_number": 3.91, "oxygen_bond_angstrom": 1.772, "share_of_its_oxygens_on_Si": 0.25, "share_of_its_oxygens_on_Hf": 0.38}, "Pb": {"effective_coordination_number": 3.37, "oxygen_bond_angstrom": 2.381, "share_of_its_oxygens_on_Si": 0.43, "share_of_its_oxygens_on_Hf": 0.57}}, "Si_O_Si_bridges": 43, "oxygens_on_one_Si": 10, "O_O_bonds": 0}, "HSE06_on_that_structure": {"vacuum_step_hafnia_less_silica_eV": -0.272, "slab_gap_eV": 3.114}, "structure_from_the_learned_potentials": {"cell_angstrom": [10.5, 10.5, 30.0], "elements": "O Si Si Si O O O Si O O O O O O O Si O O Si Si O O Si O O Si O O Si O Si O Si O Si O O O Si O O O O O Si Si O O O Si O O O O Si O O Si O O O O O Si O Si O Si Si Si O O O O Hf O O O Hf Hf O Hf O Hf Hf O O Hf O O O O Hf O O O O Hf Hf O O O Hf O O Hf O O O O Hf O Hf Hf O O Hf Hf Hf O O O O O O O O O Hf O O Hf Hf Hf Hf O O O O Hf O O O O O Mo O O O O O O O O O Mo Pb O Mo O O O O Pb O Mo O O Mo O Mo O", "tags": "0001010110010101001110110111000101111000000100001001010101111010110001011212121111122222121211121222222211212221121212112122121111212212112221111111111111111111111111111111", "positions_angstrom": [[7.743, 0.365, 5.498], [9.655, 6.299, 8.117], [7.18, 1.645, 6.373], [8.685, 6.666, 11.22], [1.966, 5.513, 5.7], [2.582, 3.854, 9.612], [10.245, 7.582, 7.332], [1.657, 9.273, 10.129], [4.837, 1.107, 11.202], [6.762, 8.245, 5.304], [7.498, 1.3, 7.951], [0.111, 9.923, 10.118], [8.402, 5.485, 7.466], [6.203, 9.718, 12.394], [0.429, 5.288, 8.039], [9.707, 8.717, 13.129], [3.124, 0.401, 6.725], [3.268, 7.054, 7.462], [8.96, 7.234, 15.736], [1.632, 3.658, 10.92], [7.476, 7.75, 11.081], [9.973, 4.476, 5.747], [3.692, 7.425, 10.803], [3.733, 6.688, 12.246], [5.882, 6.712, 7.291], [7.313, 5.506, 13.622], [9.813, 7.332, 12.245], [7.304, 10.154, 10.05], [1.796, 0.036, 7.594], [5.55, 1.588, 6.174], [4.544, 6.226, 8.049], [2.087, 7.822, 10.671], [3.195, 3.532, 8.141], [9.268, 6.474, 9.714], [4.406, 6.63, 13.736], [4.826, 2.384, 13.835], [5.485, 3.939, 11.647], [1.057, 1.199, 8.489], [6.973, 10.341, 8.5], [4.412, 6.795, 5.164], [4.245, 4.676, 7.667], [9.366, 8.758, 5.312], [4.045, 2.17, 8.25], [0.893, 4.926, 11.485], [7.913, 9.271, 5.893], [8.308, 4.665, 6.069], [7.144, 5.593, 5.265], [2.264, 9.379, 8.64], [5.985, 6.413, 13.499], [2.872, 6.86, 5.885], [5.365, 10.351, 8.142], [4.425, 6.548, 9.657], [7.734, 9.245, 7.542], [4.379, 8.905, 10.817], [6.051, 6.814, 5.679], [0.588, 2.382, 10.74], [7.751, 3.126, 6.043], [7.44, 9.327, 11.431], [9.089, 0.156, 20.585], [10.356, 6.647, 16.248], [8.261, 6.148, 14.759], [1.903, 3.441, 7.129], [8.078, 5.456, 12.158], [0.908, 4.65, 6.606], [6.882, 4.088, 14.285], [4.751, 10.106, 11.826], [0.64, 10.018, 6.623], [0.274, 8.526, 6.132], [4.538, 0.976, 7.292], [0.857, 0.951, 10.092], [1.712, 7.989, 5.494], [1.821, 9.266, 18.784], [3.753, 5.797, 18.98], [2.422, 5.851, 23.014], [7.402, 3.963, 19.552], [10.395, 2.356, 22.808], [6.358, 5.733, 19.119], [2.423, 9.352, 23.017], [4.769, 2.235, 20.756], [4.963, 6.003, 20.624], [0.345, 1.409, 18.887], [10.492, 6.075, 20.65], [10.364, 9.33, 17.151], [3.888, 9.35, 24.415], [6.553, 0.607, 23.313], [7.668, 2.358, 23.015], [5.14, 5.856, 22.831], [6.553, 7.605, 23.313], [0.174, 1.346, 16.076], [5.183, 0.604, 24.787], [5.38, 6.961, 16.744], [7.999, 4.107, 24.832], [5.634, 9.424, 20.66], [9.775, 1.361, 13.227], [5.758, 2.628, 19.041], [7.665, 9.357, 23.018], [7.696, 3.827, 17.376], [3.888, 2.35, 24.415], [9.145, 2.355, 24.396], [10.437, 7.606, 24.762], [7.997, 0.608, 24.83], [10.394, 5.854, 22.808], [3.887, 5.85, 24.413], [5.14, 9.356, 22.832], [3.861, 4.256, 20.986], [1.284, 0.271, 17.42], [2.74, 7.6, 24.831], [6.305, 0.749, 21.21], [2.74, 4.1, 24.831], [5.184, 7.602, 24.788], [1.308, 0.6, 23.296], [3.97, 0.15, 20.5], [3.674, 5.74, 16.85], [1.308, 4.1, 23.293], [1.255, 0.561, 21.203], [2.74, 0.6, 24.836], [7.752, 7.271, 19.156], [9.145, 5.854, 24.395], [2.43, 4.332, 19.542], [3.192, 2.415, 19.391], [10.439, 4.102, 24.764], [6.652, 9.355, 15.626], [10.436, 0.605, 24.763], [5.184, 4.104, 24.789], [9.713, 7.648, 19.387], [5.141, 2.357, 22.832], [4.056, 7.988, 20.61], [5.93, 1.759, 16.443], [2.434, 9.274, 20.642], [1.019, 5.795, 18.945], [2.423, 2.349, 23.017], [0.73, 7.575, 17.816], [1.308, 7.601, 23.293], [9.144, 9.355, 24.395], [4.142, 2.508, 17.568], [7.667, 5.856, 23.016], [1.046, 4.288, 21.058], [6.334, 4.035, 21.202], [7.998, 7.605, 24.83], [6.553, 4.106, 23.314], [10.393, 9.355, 22.808], [8.977, 2.825, 20.272], [0.009, 3.856, 14.385], [2.756, 4.012, 17.423], [2.949, 1.19, 16.902], [10.139, 1.456, 20.546], [2.442, 7.21, 16.868], [9.242, 8.482, 14.655], [3.725, 10.189, 13.092], [0.741, 9.296, 13.081], [3.631, 5.603, 14.693], [1.732, 1.478, 13.929], [2.041, 9.775, 15.48], [8.734, 9.688, 12.309], [2.731, 3.163, 12.071], [6.73, 3.268, 15.999], [8.153, 10.148, 17.303], [6.833, 9.091, 19.049], [4.503, 2.676, 12.196], [8.105, 7.623, 17.08], [2.175, 0.204, 10.85], [4.236, 8.115, 14.446], [8.234, 2.213, 15.328], [1.089, 5.7, 13.539], [6.558, 7.514, 21.102], [9.929, 2.217, 14.677], [8.646, 5.497, 20.086], [4.396, 9.567, 17.18], [5.145, 8.582, 16.03], [5.184, 4.146, 16.508], [2.068, 10.326, 13.86], [1.293, 7.622, 21.199]]}, "structure_after_r2SCAN": {"cell_angstrom": [10.5, 10.5, 30.0], "elements": "O Si Si Si O O O Si O O O O O O O Si O O Si Si O O Si O O Si O O Si O Si O Si O Si O O O Si O O O O O Si Si O O O Si O O O O Si O O Si O O O O O Si O Si O Si Si Si O O O O Hf O O O Hf Hf O Hf O Hf Hf O O Hf O O O O Hf O O O O Hf Hf O O O Hf O O Hf O O O O Hf O Hf Hf O O Hf Hf Hf O O O O O O O O O Hf O O Hf Hf Hf Hf O O O O Hf O O O O O Mo O O O O O O O O O Mo Pb O Mo O O O O Pb O Mo O O Mo O Mo O", "tags": "0001010110010101001110110111000101111000000100001001010101111010110001011212121111122222121211121222222211212221121212112122121111212212112221111111111111111111111111111111", "positions_angstrom": [[7.743, 0.365, 5.498], [9.655, 6.299, 8.117], [7.18, 1.645, 6.373], [8.87, 6.717, 11.208], [1.966, 5.513, 5.7], [2.628, 3.901, 9.602], [10.245, 7.582, 7.332], [1.777, 9.341, 10.174], [5.027, 1.157, 11.117], [6.762, 8.245, 5.304], [7.498, 1.3, 7.951], [0.231, 9.979, 10.219], [8.402, 5.485, 7.466], [6.387, 9.785, 12.383], [0.429, 5.288, 8.039], [9.952, 8.782, 13.036], [3.124, 0.401, 6.725], [3.268, 7.054, 7.462], [9.354, 7.211, 15.602], [1.727, 3.709, 10.942], [7.65, 7.793, 11.12], [9.973, 4.476, 5.747], [3.866, 7.5, 10.796], [4.005, 6.751, 12.213], [5.882, 6.712, 7.291], [7.623, 5.493, 13.548], [10.031, 7.407, 12.154], [7.394, 10.157, 10.028], [1.796, 0.036, 7.594], [5.55, 1.588, 6.174], [4.544, 6.226, 8.049], [2.27, 7.922, 10.742], [3.195, 3.532, 8.141], [9.348, 6.522, 9.685], [4.723, 6.656, 13.673], [5.039, 2.457, 13.727], [5.616, 4.007, 11.533], [1.057, 1.199, 8.489], [6.973, 10.341, 8.5], [4.412, 6.795, 5.164], [4.245, 4.676, 7.667], [9.366, 8.758, 5.312], [4.045, 2.17, 8.25], [1.032, 4.985, 11.53], [7.913, 9.271, 5.893], [8.308, 4.665, 6.069], [7.144, 5.593, 5.265], [2.264, 9.379, 8.64], [6.298, 6.403, 13.459], [2.872, 6.86, 5.885], [5.365, 10.351, 8.142], [4.494, 6.57, 9.636], [7.734, 9.245, 7.542], [4.598, 8.958, 10.733], [6.051, 6.814, 5.679], [0.679, 2.449, 10.724], [7.751, 3.126, 6.043], [7.619, 9.373, 11.431], [9.677, 0.187, 20.506], [10.791, 6.654, 16.05], [8.635, 6.124, 14.635], [1.903, 3.441, 7.129], [8.33, 5.454, 12.071], [0.908, 4.65, 6.606], [7.245, 4.034, 14.122], [4.966, 10.161, 11.747], [0.64, 10.018, 6.623], [0.274, 8.526, 6.132], [4.538, 0.976, 7.292], [0.955, 1.008, 10.111], [1.712, 7.989, 5.494], [2.302, 9.229, 18.582], [4.222, 5.755, 18.829], [3.002, 5.788, 22.789], [7.9, 3.906, 19.308], [10.975, 2.292, 22.582], [6.852, 5.679, 18.903], [3.003, 9.288, 22.792], [5.299, 2.157, 20.541], [5.482, 5.928, 20.43], [0.879, 1.473, 18.754], [10.998, 6.015, 20.444], [10.76, 9.312, 17.067], [4.468, 9.287, 24.189], [7.133, 0.544, 23.087], [8.248, 2.295, 22.79], [5.72, 5.793, 22.605], [7.133, 7.542, 23.088], [0.443, 1.252, 15.971], [5.763, 0.541, 24.562], [5.8, 6.963, 16.607], [8.578, 4.044, 24.606], [6.157, 9.372, 20.456], [10.213, 1.349, 13.08], [6.245, 2.576, 18.82], [8.245, 9.293, 22.792], [8.179, 3.709, 17.136], [4.468, 2.286, 24.189], [9.725, 2.292, 24.17], [11.017, 7.542, 24.537], [8.577, 0.545, 24.605], [10.974, 5.791, 22.582], [4.467, 5.787, 24.187], [5.72, 9.292, 22.606], [4.382, 4.172, 20.783], [1.683, 0.265, 17.324], [3.32, 7.536, 24.606], [6.85, 0.693, 20.981], [3.32, 4.037, 24.605], [5.764, 7.538, 24.562], [1.888, 0.537, 23.07], [4.508, 0.093, 20.281], [4.117, 5.726, 16.746], [1.888, 4.037, 23.067], [1.824, 0.51, 20.985], [3.32, 0.537, 24.61], [8.251, 7.216, 19.006], [9.725, 5.791, 24.17], [2.928, 4.247, 19.365], [3.688, 2.329, 19.19], [11.018, 4.039, 24.538], [7.058, 9.331, 15.487], [11.016, 0.542, 24.538], [5.764, 4.041, 24.563], [10.214, 7.605, 19.25], [5.721, 2.294, 22.606], [4.595, 7.933, 20.405], [6.278, 1.684, 16.233], [2.958, 9.214, 20.435], [1.522, 5.748, 18.749], [3.003, 2.286, 22.791], [1.179, 7.551, 17.657], [1.888, 7.538, 23.067], [9.724, 9.291, 24.17], [4.554, 2.427, 17.359], [8.247, 5.792, 22.79], [1.537, 4.183, 20.848], [6.874, 3.981, 20.975], [8.578, 7.542, 24.604], [7.133, 4.043, 23.088], [10.973, 9.292, 22.582], [9.457, 2.788, 20.065], [0.299, 3.829, 14.381], [3.215, 3.971, 17.25], [3.284, 1.202, 16.65], [10.694, 1.509, 20.441], [2.895, 7.2, 16.718], [9.571, 8.5, 14.571], [3.935, 10.192, 12.997], [0.974, 9.384, 12.974], [3.96, 5.59, 14.591], [2.084, 1.516, 13.968], [2.352, 9.693, 15.388], [8.914, 9.756, 12.295], [2.873, 3.186, 12.031], [7.111, 3.19, 15.822], [8.58, 10.173, 17.164], [7.356, 9.062, 18.858], [4.663, 2.734, 12.1], [8.535, 7.556, 16.954], [2.336, 0.305, 10.785], [4.593, 8.142, 14.37], [8.524, 2.057, 15.063], [1.377, 5.699, 13.626], [7.105, 7.453, 20.886], [10.258, 2.16, 14.567], [9.167, 5.424, 19.828], [4.846, 9.613, 17.095], [5.55, 8.599, 15.934], [5.634, 4.129, 16.352], [2.318, 10.35, 13.811], [1.85, 7.548, 20.972]]}, "run_times": ["melt and quench of 2 cells with the learned potential PET-MAD, 64 runs (172 atoms): 2,298 to 9,386 s each on 4 vCPUs (AMD EPYC, Intel Xeon).", "r²SCAN relaxation, 128 runs (172 atoms): 112 to 1,208 s each on 16 vCPUs (AMD EPYC, Intel Xeon).", "HSE06 single point, 4 runs (172 atoms): 526 to 946 s each on 16 vCPUs (AMD EPYC, Intel Xeon)."]}